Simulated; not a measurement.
{"formula": "ZnSeO3", "space_group": "Pbca", "property": "elastic stiffness", "method": {"name": "r²SCAN, from the stresses under strains of about 1% with the atoms relaxed, at 0 K", "program": "dft", "known_error": "In our tests of r²SCAN on semiconductors and insulators without moments, the bulk modulus was typically 6% from the measured one (167 crystals), and the shear modulus 4%, mostly too high (57)."}, "notes": ["The constants are the independent ones, in Voigt's notation, with x along a and y in the plane of a and b.", "The first three moduli are a polycrystal's, as Hill's means of Reuss's and Voigt's bounds, and they give the sound speeds and the Debye temperature. The hydrostatic bulk modulus is a single crystal's, in the limit of zero pressure. The minimum conductivity is Cahill's estimate of what vibrations alone would carry in the same solid fully disordered, at high temperature, and isn't the crystal's.", "An elastically stable crystal can still have unstable vibrations.", "The remaining notes are on the crystal's structure and ground state.", "The gap in r²SCAN is typically 20 to 30% too narrow, by our tests."], "caution": "Some of these results are doubtful; see the notes after them.", "structure": {"cell": {"a": 6.222, "b": 11.983, "c": 7.246}, "sites": [["Zn", "8c", 0.1344, 0.0953, 0.1083], ["Se", "8c", 0.1098, 0.1425, 0.5439], ["O", "8c", 0.0185, 0.5933, 0.153], ["O", "8c", 0.1585, 0.5654, 0.5292], ["O", "8c", 0.1996, 0.233, 0.9666]], "relaxed_in": "r²SCAN", "starting_structure": "a measured one from the Crystallography Open Database"}, "values": {"bulk_modulus_GPa": 57.0, "shear_modulus_GPa": 26.8, "young_modulus_GPa": 69.4, "poisson_ratio": 0.3, "elastically_stable": true, "elastic_constants_GPa": {"C11": 112, "C12": 79.7, "C13": 22.7, "C22": 166, "C23": 39.5, "C33": 53.8, "C44": 12.2, "C55": 24.4, "C66": 53.7}, "density_g_per_cm3": 4.73, "hydrostatic_bulk_modulus_GPa": 45.6, "bulk_modulus_bounds_GPa": [45.6, 68.5], "shear_modulus_bounds_GPa": [22.8, 30.8], "universal_anisotropy_index": 2.3, "bulk_over_shear_modulus": 2.13, "young_moduli_along_x_y_z_GPa": [73.8, 98.5, 44.2], "linear_compressibilities_along_x_y_z_per_TPa": [6.17, -0.9, 16.6], "longitudinal_sound_speed_km_per_s": 4.43, "transverse_sound_speed_km_per_s": 2.38, "mean_sound_speed_km_per_s": 2.66, "debye_temperature_K": 332, "minimum_lattice_thermal_conductivity_W_per_m_K": 0.9}, "measured": ["Measured on ZnSeO3 (α): density 3.94 g/cm³.", "Measured on ZnSeO3 (β): density 4.71 g/cm³."], "ground_state": {"method": "r²SCAN", "program": "dft", "energy_above_hull_meV_per_atom": 0, "magnetic_order": "none"}, "notes_on_the_results": {"notes": ["The crystal is so anisotropic that its polycrystal's moduli are only a rough guide.", "The remaining notes are on the crystal's structure and ground state.", "Only estimates put some other structures of this formula higher, so one may still be lower. They rest partly on a stored DFT result in the DFT code's r²SCAN+rVV10, shifted by a fit to the scale of the DFT code's r²SCAN, and partly on a structure that a learned potential relaxed, and DFT didn't."]}, "run_times": {"this_property": ["r²SCAN relaxation in a fixed cell for the elastic constants (40 atoms, 36 k-points, 5 steps): 4 s on one H100 GPU.", "r²SCAN relaxation in a fixed cell for the elastic constants, 5 runs (40 atoms, 36 k-points): from 59 s (2 steps) to 4.3 min (5 steps) on 4 vCPUs, summing to 13 min.", "r²SCAN relaxation in a fixed cell for the elastic constants (40 atoms, 36 k-points, 6 steps): 37 s on 16 vCPUs (AMD EPYC).", "Together these used 64 vCPU-minutes and 4 s of an H100."]}}